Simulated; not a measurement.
{"formula": "CaHfTi2O7", "space_group": "P-1", "property": "point defect", "of": {"defect": "F on O's site", "site": ["O", "2i", 0.0381, 0.882, 0.4178]}, "method": {"name": "HSE06 supercell at one k-point, with the atoms held where r²SCAN left them after a search in PBEsol, and corrected for its size", "program": "VASP 6.6.1, with our DFT code for the band gap and the permittivities, and pydefect 0.10.1 for the correction"}, "notes": ["Only the nearest neighbours are listed, so longer bonds may be left out.", "In such a compound of Ti, HSE06's gap may be too wide as well as too narrow, and the levels' depths err with it.", "The remaining notes are on the crystal's structure and ground state.", "In a wide-gap oxide of Ti, V, Nb, Ta, Mo or W, the gap in r²SCAN is typically 0 to 15% below the measured edge of absorption, by our tests."], "caution": "Some of these results are doubtful; see the notes after them.", "values": {"host_band_gap_eV": 4.63, "stable_charges": null, "transition_levels": [{"charges": "+1/0", "above_valence_band_eV": null, "below_conduction_band_eV": null}]}, "structure": {"cell": {"a": 7.188, "b": 7.216, "c": 11.335, "alpha": 81.03, "beta": 80.87, "gamma": 60.64}, "sites": [["Ca", "2i", 0.0002, 0.2451, 0.0095], ["Ca", "2i", 0.2527, 0.4995, 0.4998], ["Hf", "2i", 0.2544, 0.9989, 0.4756], ["Hf", "2i", 0.4993, 0.7551, 0.9739], ["Ti", "2i", 0.0838, 0.4774, 0.2531], ["Ti", "2i", 0.1272, 0.8768, 0.2454], ["Ti", "2i", 0.3589, 0.6341, 0.7475], ["Ti", "2i", 0.374, 0.1287, 0.7515], ["O", "2i", 0.0381, 0.882, 0.4178], ["O", "2i", 0.0666, 0.2226, 0.7858], ["O", "2i", 0.0775, 0.838, 0.7825], ["O", "2i", 0.1111, 0.3256, 0.4015], ["O", "2i", 0.1655, 0.3927, 0.1032], ["O", "2i", 0.2111, 0.8764, 0.0706], ["O", "2i", 0.2444, 0.4458, 0.7219], ["O", "2i", 0.2991, 0.5553, 0.2784], ["O", "2i", 0.3397, 0.9248, 0.2933], ["O", "2i", 0.3774, 0.1166, 0.5823], ["O", "2i", 0.3798, 0.705, 0.5734], ["O", "2i", 0.3808, 0.1247, 0.9207], ["O", "2i", 0.3841, 0.5344, 0.9163], ["O", "2i", 0.4438, 0.8353, 0.792]], "relaxed_in": "r²SCAN", "starting_structure": "a guess, made by putting other elements into another crystal's structure, and relaxing or resizing it with learned potentials"}, "ground_state": {"method": "r²SCAN", "program": "our DFT code", "energy_above_hull_meV_per_atom": 0, "magnetic_order": "none"}, "notes_on_the_results": {"notes": ["Charges from +1 to −1 were calculated, in a supercell of 132 atoms whose images lie 12.4 Å apart. There, at one mean-value k-point, away from Γ, VASP relaxed twelve defect structures with PBEsol, and then, with r²SCAN, the best at each charge that the defect held. A relaxation stops, often at its first step in the second functional, once it is predicted to gain under 4 meV more in the first or 8 meV in the second, and that gain is counted. One that runs out of steps may have up to 50 meV left. The size correction (after Kumagai and Oba) uses a static permittivity of 37 to 56 by axis. Of three sites it is on the one that is lowest at a charge of +1, by 0.84 and 0.91 eV in PBEsol. Its other charges were started only there, and on another site its levels may differ. Of the 14 sites that O has, only three were calculated.", "VASP then ran HSE06 on two of the defect's structures and on the perfect cell, with the atoms held. Those are the states that were stable in r²SCAN or might become so, and the hybrid hasn't tested any other charge. The valence-band top is the perfect cell's highest level, moved by r²SCAN's step from its k-point to the true top, and the gap of 4.6 eV is HSE06's by our DFT code. These values leave out spin–orbit coupling, which hardly changes the ground state's gap.", "The study in r²SCAN has these doubts. An electron traps itself beside it by 0.57 eV, and in the perfect crystal by 0.59 eV, so the defect hardly binds it, and the energy and levels at a charge of 0 aren't counted. The hybrid ran only on its structures, so a level beside a charge of 0 isn't settled here either.", "As the Fermi level rises through the gap, the defect's charge seems to go from +1 to 0. (+1/0) isn't settled, and came out 4.05 eV above the valence-band top and 0.59 eV below the conduction-band bottom. No negative state was found to be stable in the gap (but no starting structure put a second electron into the first one's distortion).", "Counting from the valence-band top, the study from r²SCAN's energies, in the same gap, has (+1/0) at 4.06 eV. That study's energy at a charge of 0 isn't plain r²SCAN's, whose self-interaction tends to spread a carrier. The trapped electron's energy is taken from its orbital, as calculated in the same structure without that carrier. Not all of that study's levels are settled.", "At a charge of +1, it has 2 Hf at 2.16 to 2.61 Å, 1 Ti at 2.16 Å, 3 O at 2.53 to 2.61 Å and 1 Ca at 2.54 Å, where O had 1 Ti at 1.96 Å, 2 Hf at 2.09 to 2.31 Å, 1 Ca at 2.52 Å and 3 O at 2.52 to 2.74 Å. At a charge of 0, with one unpaired electron and 71% of the atoms' spin on one Ti, it has 1 Hf at 2.15 Å, 1 Ti at 2.15 Å, 1 Ca at 2.52 Å and 3 O at 2.56 to 2.60 Å, where O had 1 Ti at 1.96 Å, 2 Hf at 2.09 to 2.31 Å, 1 Ca at 2.52 Å and 3 O at 2.52 to 2.74 Å (of which 1 Hf is now 2.68 Å away).", "At a charge of 0, HSE06 leaves a force of 0.8 eV/Å, net of any in the perfect cell, on an atom, so that state might gain up to some tenths of an eV by relaxing. With self-interaction taken out, the study in r²SCAN traps an electron 0.57 eV from the conduction-band bottom, at a charge of 0. Methods can differ by half an eV or more on such a carrier, even on one structure.", "At a charge of −1 the extra electrons spread widely from each of the search's usual starting structures that settled in PBEsol, whose conduction band lies too low. So four distorted starting structures were relaxed again at a k-point where that band lies 0.08 eV higher. None gave a settled structure with those electrons localised in the gap. A DX centre isn't ruled out."], "on_the_method": {"known_error": "Twenty donors' levels were 0.13 eV from measured ones on average, but the eight deeper than 0.1 eV were 0.3 off and the worst 1.2."}}, "run_times": {"this_property": ["Our DFT code, r²SCAN single point (44 atoms, 24 k-points): 7 s on 16 vCPUs (AMD EPYC).", "Our DFT code, HSE06 single point with band energies (44 atoms, 12 k-points, bands at 5 k-points): 4.2 min on 16 vCPUs (AMD EPYC).", "Our DFT code, r²SCAN single point with band energies (44 atoms, 48 k-points, bands at 4 k-points): 13 s on 16 vCPUs (AMD EPYC).", "Our DFT code, r²SCAN DFPT Γ-point phonons, permittivity and Born charges with their ground state (44 atoms, 24 k-points, further k-points of its own for the field's response): 12 min on 16 vCPUs (Intel Xeon).", "pydefect, finite-size charge corrections, 15 runs: 2 to 4 s each on 4 vCPUs, summing to 35 s.", "Its runs, timed or not, include those on the perfect crystal, and the semilocal search for the defect's structures."]}}